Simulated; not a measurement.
{"formula": "MgS", "space_group": "Fm-3m", "property": "the elastic constants, and the bulk, shear and Young's moduli", "method": {"name": "small strains, starting from the crystal as relaxed in revPBE+D3", "program": "our DFT code", "run_in": "revPBE+D3", "as_run": ["Our DFT code strained the relaxed crystal, in revPBE+D3."], "in_general": "The cell is strained slightly along each independent direction, its atoms are relaxed, and the elastic constants are read from the stresses, in the ground state's own method and magnetic order. The moduli are Hill's means for a dense polycrystal at 0 K. They say how a perfect crystal gives at first, and nothing of when it yields or breaks. Our DFT code, VASP or ABINIT gives the forces and stresses, and our own scripts fit the constants to them. Outside our DFT code they also relax the atoms, and they correct VASP's stress for its cutoff."}, "notes": ["Our DFT code strained the relaxed crystal, in revPBE+D3."], "structure": {"cell": {"a": 5.122}, "sites": [["Mg", "4a", 0, 0, 0], ["S", "4b", 0.5, 0.5, 0.5]], "relaxed_in": "revPBE+D3", "starting_structure": "a measured one from the Crystallography Open Database"}, "values": {"bulk_modulus_in_GPa": 84, "shear_modulus_in_GPa": 63, "Young's_modulus_in_GPa": 150}, "notes_on_the_results": {"notes": ["Elastic constants in GPa (atoms relaxed under strains of about 1%): C₁₁ = 178, C₁₂ = 36.9, C₄₄ = 57.5.", "A polycrystal, by Hill's mean: bulk modulus 84.1 GPa, shear modulus 62.5 GPa, Young's modulus 150 GPa, Poisson's ratio 0.20."]}, "run_times": {"this_calculation": ["Our DFT code, revPBE+D3 relaxation in a fixed cell for the elastic constants, 2 runs (2 atoms, 8×8×8 k-mesh, 1 step): 1 to 3 s each on 4 vCPUs."]}}